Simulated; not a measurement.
{"formula": "Pb3Bi(PO4)3", "space_group": "Cc", "property": "a calculation that gave no result", "of": "a U for most anions' p and metals' d shells, and the gap", "method": {"name": "ACBN0, starting from the crystal as relaxed in r²SCAN", "program": "Octopus 16.4", "in_general": "ACBN0 gives most anions' p shells and most metals' filled or filling d shells a U, from their Hartree–Fock energy, self-consistently in PBEsol without spin–orbit coupling. Its orbitals aren't orthogonalised, which can change gaps by 1 eV. A magnet starts from its ground state's order, and its orbitals' states aren't searched. On 67 crystals, four magnetic, our tests missed measured gaps by 0.5 eV on average, and by up to 2.4. Our own scripts read the gaps from them.", "caveats": ["The real crystal is cubic, with Pb and Bi mixed on one site. This is an ordered model of it."]}, "notes": ["Its times may leave out other runs that it had begun."], "structure": {"cell": {"a": 10.427, "b": 14.722, "c": 9.016, "beta": 125.27}, "sites": [["Pb", "4a", 0, 0.0046, 0], ["Pb", "4a", 0.0809, 0.4289, 0.8598], ["Pb", "4a", 0.108, 0.2524, 0.2051], ["Bi", "4a", 0.3319, 0.168, 0.8545], ["P", "4a", 0.2502, 0.3702, 0.6072], ["P", "4a", 0.3135, 0.0618, 0.4823], ["P", "4a", 0.4455, 0.31, 0.2252], ["O", "4a", 0.0451, 0.1255, 0.6933], ["O", "4a", 0.079, 0.3448, 0.4468], ["O", "4a", 0.1569, 0.0768, 0.2985], ["O", "4a", 0.2546, 0.4041, 0.7708], ["O", "4a", 0.2697, 0.3339, 0.0995], ["O", "4a", 0.2885, 0.073, 0.6358], ["O", "4a", 0.305, 0.4453, 0.5376], ["O", "4a", 0.3518, 0.2837, 0.6595], ["O", "4a", 0.3727, 0.0374, -0.0003], ["O", "4a", 0.44, 0.127, 0.5103], ["O", "4a", 0.4686, 0.2116, 0.1837], ["O", "4a", 0.501, 0.3197, 0.4239]], "relaxed_in": "r²SCAN", "starting_structure": "a calculated one from the Materials Project"}, "notes_on_the_results": {"notes": ["The calculation was stopped at our limit on time or memory, which doesn't show that ACBN0 fails here."]}, "run_times": {"this_calculation": ["Octopus, PBEsol ACBN0 self-consistent DFT+U ground state, unfinished (38 atoms, 2×2×2 k-mesh, 54×54×54 real-space grid): 5.8 h on 32 vCPUs (Intel Xeon)."]}}